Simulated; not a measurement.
{"formula": "TaMnFeIr", "space_group": "F-43m", "property": "orbital make-up of the electronic states", "method": {"name": "r²SCAN, with Löwdin's projections of the states", "program": "our DFT code", "known_error": "In our tests on 61 crystals, our DFT code and VASP agreed within 0.05 eV on a centre and 1 point on a share nine times in ten, but another choice of orbitals often changes a share by 10 to 60% of itself, and typically moves a centre by 0.1 eV, or by 0.3 for an early metal's d and 0.7 for a metal's p."}, "notes": ["Our DFT code projects the states on free atoms' orbitals, made orthogonal by Löwdin's method, and our own script averages over energy, so counts and shares are approximate.", "A shell's centre is the mean energy of the middle 80% of its filled states, over all its element's atoms, and its marks are the means around their 10% and 90% points. Its count includes its share of the bonds, so a formally empty shell has one too.", "Energies are from the Fermi level, and states are counted down to −12 eV, or −17 for Ta 5d. A shell may have gaps between its marks, so its centre is a mean and needn't be a level. Weight in a distant band can pull a mark far out, and the centre too.", "Densities of states are of both spins, and are converged to about 5%, except beside narrow peaks and in dips. Those at the Fermi level are averaged over about 0.1 eV, so beside a steep edge they take in its tail.", "The rest of the states lies in shells that aren't named, such as most elements' outer s, or in no orbital, as between the atoms. Most metals' empty p shells aren't projected on, so their neighbours' counts and shares take in part of that weight.", "These states are calculated without spin–orbit coupling, which would split Ir 5d and Ta 5d.", "The remaining notes are on the crystal's structure and ground state.", "r²SCAN puts the magnetic metals Cr, Fe and Co too low in energy beside many of their compounds, so one that has been made can seem unstable, most of all where that element is among its competing phases.", "r²SCAN can give a metal moments that are too large, or that the real one lacks, and can choose the wrong order."], "values": {"filled_shells": {"Ta 5d": {"electrons_per_atom": 4.0, "centre_eV": -3.22, "lower_mark_eV": -5.4, "upper_mark_eV": -1.0}, "Mn 3d": {"electrons_per_atom": 5.6, "centre_eV": -2.59, "lower_mark_eV": -4.8, "upper_mark_eV": -0.9}, "Fe 3d": {"electrons_per_atom": 7.0, "centre_eV": -1.59, "lower_mark_eV": -3.8, "upper_mark_eV": -0.6}, "Ir 5d": {"electrons_per_atom": 7.9, "centre_eV": -3.77, "lower_mark_eV": -5.3, "upper_mark_eV": -1.3}}, "states_at_the_fermi_level_per_eV_per_atom": 0.3, "mean_states_per_eV_per_atom_in_ranges_from_the_fermi_level": {"−1.5 to 0 eV": 1.35, "−0.3 to 0 eV": 0.22, "0 to 0.3 eV": 0.41, "0 to 1.5 eV": 0.52}, "shares_at_the_fermi_level_percent": {"Ta 5d": 25, "Fe 3d": 23, "Ir 5d": 14, "Mn 3d": 10, "the rest": 28}, "states_at_the_fermi_level_per_eV_per_atom_of_its_element": {"Ta 5d": 0.29, "Mn 3d": 0.12, "Fe 3d": 0.27, "Ir 5d": 0.16}}, "structure": {"cell": {"a": 6.108}, "sites": [["Ta", "4a", 0, 0, 0], ["Mn", "4b", 0.5, 0.5, 0.5], ["Fe", "4c", 0.25, 0.25, 0.25], ["Ir", "4d", 0.75, 0.75, 0.75]], "relaxed_in": "r²SCAN", "starting_structure": "a calculated one from the Alexandria database"}, "ground_state": {"method": "r²SCAN", "program": "our DFT code", "energy_above_hull_meV_per_atom": 23, "magnetic_order": "ferromagnetic"}, "notes_on_the_results": {"notes": ["Within 1.5 eV of the Fermi level the density of states, per eV and atom and averaged over about 0.1 eV, is highest (2.19) at −1.45 eV. It stays above half of that from −1.68 to −0.48 eV, which reaches beyond those 1.5 eV. Within 1.5 eV of the Fermi level it is lowest (0.20) at −0.10 eV."]}, "run_times": {"this_property": ["Our DFT code, r²SCAN single point with density of states (4 atoms, 10×10×10 k-mesh, 19×19×19 k-mesh for the density of states, spin-polarised): 72 s on 4 vCPUs (Intel Xeon)."]}}